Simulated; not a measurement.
{"formula": "Bi4Te5S", "space_group": "Cm", "property": "orbital make-up of the electronic states", "method": {"name": "r²SCAN+rVV10, with Löwdin's projections of the states", "program": "our DFT code", "known_error": "In our tests on 61 crystals, our DFT code and VASP agreed within 0.05 eV on a centre and 1 point on a share nine times in ten, but another choice of orbitals often changes a share by 10 to 60% of itself, and typically moves a centre by 0.1 eV, or by 0.3 for an early metal's d and 0.7 for a metal's p."}, "notes": ["Our DFT code projects the states on free atoms' orbitals, made orthogonal by Löwdin's method, and our own script averages over energy, so counts and shares are approximate.", "A shell's centre is the mean energy of the middle 80% of its filled states, over all its element's atoms, and its marks are the means around their 10% and 90% points. Its count includes its share of the bonds, so a formally empty shell has one too.", "Energies are from the valence-band top, and states are counted down to −17 eV. A shell may have gaps between its marks, so its centre is a mean and needn't be a level. Weight in a distant band can pull a mark far out, and the centre too.", "The shares of the highest filled and the lowest empty state are means over any states that are degenerate with them. Those within 0.3 eV can differ, since a flatter band nearby can outweigh that state.", "The rest of the states lies in shells that aren't named, such as most elements' outer s, or in no orbital, as between the atoms.", "These states are calculated without spin–orbit coupling, which would split Bi 6p and Te 5p, and could mix or swap the make-up of the band edges.", "The remaining notes are on the crystal's structure and ground state.", "Without spin–orbit coupling, the gap in r²SCAN+rVV10 of a compound of Pb, Bi or Po can be far wider than the real one, as it is in PbTe and Bi₂Te₃.", "With spin–orbit coupling a gap in r²SCAN+rVV10 is usually too narrow, so it needn't be nearer the real one than the gap without."], "structure": {"cell": {"a": 20.866, "b": 4.335, "c": 7.49, "beta": 97.09}, "sites": [["Bi", "2a", 0, 0, 0], ["Bi", "2a", 0.2017, 0, 0.4103], ["Bi", "2a", 0.4974, 0, 0.5204], ["Bi", "2a", 0.6968, 0, 0.9108], ["Te", "2a", 0.0997, 0, 0.7068], ["Te", "2a", 0.2827, 0, 0.0997], ["Te", "2a", 0.5962, 0, 0.21], ["Te", "2a", 0.7838, 0, 0.6107], ["Te", "2a", 0.9161, 0, 0.3146], ["S", "2a", 0.4359, 0, 0.8204]], "relaxed_in": "r²SCAN+rVV10", "starting_structure": "a calculated one, made by putting other elements into a structure from the Materials Project or the Crystallography Open Database and relaxing it with the learned potential PET-OMat"}, "values": {"filled_shells": {"Bi 6s": {"electrons_per_atom": 2.0, "centre_eV": -10.83, "lower_mark_eV": -13.1, "upper_mark_eV": -4.6}, "Bi 6p": {"electrons_per_atom": 2.5, "centre_eV": null, "lower_mark_eV": null, "upper_mark_eV": -1.8}, "Te 5s": {"electrons_per_atom": 1.9, "centre_eV": -10.79, "lower_mark_eV": -12.5, "upper_mark_eV": -7.5}, "Te 5p": {"electrons_per_atom": 4.3, "centre_eV": -2.31, "lower_mark_eV": -5.1, "upper_mark_eV": -0.7}, "S 3p": {"electrons_per_atom": 4.6, "centre_eV": -2.69, "lower_mark_eV": -4.9, "upper_mark_eV": -1.0}}, "shares_within_0.3_eV_of_the_valence_band_top_percent": {"Te 5p": 72, "Bi 6s": 8, "S 3p": 8, "Bi 6p": 8, "Te 5s": 2, "the rest": 2}, "shares_within_0.3_eV_of_the_conduction_band_bottom_percent": {"Bi 6p": 67, "Te 5p": 16, "Te 5s": 9, "S 3p": 2, "Bi 6s": 1, "the rest": 7}, "shares_of_the_highest_filled_state_percent": {"Te 5p": 75, "Bi 6s": 11, "S 3p": 6, "Bi 6p": 3, "Te 5s": 2, "the rest": 3}, "shares_of_the_lowest_empty_state_percent": {"Bi 6p": 71, "Te 5s": 14, "Te 5p": 7, "Bi 6s": 1, "the rest": 7}}, "ground_state": {"method": "r²SCAN+rVV10", "program": "our DFT code", "energy_above_hull_meV_per_atom": 28, "magnetic_order": "none"}, "notes_on_the_results": {"notes": ["Part of Bi 6p lies far down, among the s bands, which pull its lower mark down to −9.5 eV, and can pull its centre too, which comes out at −3.77 eV, so neither is given as a value."]}, "run_times": {"this_property": ["Our DFT code, r²SCAN+rVV10 single point with density of states (10 atoms, 196 k-points, 1,352-point k-mesh for the density of states): 1.7 min on 16 vCPUs (AMD EPYC)."]}}